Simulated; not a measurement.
{"formula": "Ga3AlN4", "space_group": "P-43m", "property": "point defect", "of": {"defect": "Ga vacancy"}, "method": {"name": "HSE06 supercell at one k-point, with the atoms held where r²SCAN left them after a search in PBEsol, and corrected for its size", "program": "VASP 6.6.1, with our DFT code for the band gap and the permittivities, and pydefect 0.10.1 for the correction", "known_error": "This sort of defect wasn't checked systematically, but donors' levels deeper than 0.1 eV were 0.3 eV from measured ones on average, and anion vacancies' 0.5 eV; it binds localised holes less deeply than our study in r²SCAN, by up to 2 eV in the widest gaps."}, "notes": ["At a charge of −1 or above, the vacancy's holes can bond the anions around it in many ways. So further starting structures brought those anions together, or moved one towards the empty site. The most promising new structures, if any, were also relaxed in r²SCAN, and count where it finds them clearly lower. A still lower one isn't ruled out.", "Each charge's spin was chosen at a k-point that splits degenerate levels, and in PBEsol unless another came close there, so a higher one may be the true one.", "The remaining notes are on the crystal's structure and ground state.", "The gap in r²SCAN is typically 20 to 30% too narrow, by our tests."], "caution": "Some of these results are doubtful; see the notes after them.", "structure": {"cell": {"a": 4.466}, "sites": [["Ga", "3c", 0, 0.5, 0.5], ["Al", "1a", 0, 0, 0], ["N", "4e", 0.2447, 0.2447, 0.2447]], "relaxed_in": "r²SCAN", "starting_structure": "a calculated one from the Open Quantum Materials Database"}, "values": {"host_band_gap_eV": 3.63, "stable_charges": null, "transition_levels": [{"charges": "+3/+1", "above_valence_band_eV": null, "below_conduction_band_eV": null}, {"charges": "+1/0", "above_valence_band_eV": 0.91, "below_conduction_band_eV": 2.72}, {"charges": "0/-1", "above_valence_band_eV": 1.7, "below_conduction_band_eV": 1.93}, {"charges": "-1/-2", "above_valence_band_eV": 2.28, "below_conduction_band_eV": 1.35}, {"charges": "-2/-3", "above_valence_band_eV": 2.74, "below_conduction_band_eV": 0.89}]}, "ground_state": {"method": "r²SCAN", "program": "our DFT code", "energy_above_hull_meV_per_atom": 12, "magnetic_order": "none"}, "notes_on_the_results": {"notes": ["Charges from +3 to −3 were calculated, in a supercell of 72 atoms whose images lie 10.0 Å apart. There, at one mean-value k-point, away from Γ, VASP relaxed 41 defect structures with PBEsol, and then, with r²SCAN, the best at each charge that the defect held. A relaxation stops, often at its first step in the second functional, once it is predicted to gain under 4 meV more in the first or 8 meV in the second, and that gain is counted. One that runs out of steps may have up to 50 meV left. The size correction (after Kumagai and Oba) uses a static permittivity of 9.4.", "VASP then ran HSE06 on eight of the defect's structures and on the perfect cell, with the atoms held. Those are the states that were stable in r²SCAN or might become so, and the hybrid hasn't tested any other charge. The valence-band top is the perfect cell's highest level, moved by r²SCAN's step from its k-point to the true top, and the gap of 3.6 eV is HSE06's by our DFT code.", "A hybrid can put a charge's structures and spins in another order than r²SCAN does, and tends to favour bonds between anions. So any other one that r²SCAN had relaxed was to be repeated too, if by r²SCAN's differences of energy it would come within 0.2 eV of being stable in HSE06, or within 0.8 eV where it has more such bonds than r²SCAN's choice. That added two runs, at a charge of +1 and 0, but none of them changes the stable states.", "The level (+1/0) lies 0.91 eV above the valence-band top and 2.72 eV below the conduction-band bottom. (0/−1) lies 1.70 eV above the valence-band top and 1.93 eV below the conduction-band bottom. (−1/−2) lies 2.28 eV above the valence-band top and 1.35 eV below the conduction-band bottom. (−2/−3) lies 2.74 eV above the valence-band top and 0.89 eV below the conduction-band bottom.", "Counting from the valence-band top, the study from r²SCAN's energies, in the same gap, has (+3/0) at 0.64 eV; (0/−1) at 1.79 eV; (−1/−2) unsettled at 2.26 eV; (−2/−3) at 2.94 eV. That study's energy at a charge of −2 isn't plain r²SCAN's, whose self-interaction tends to spread a carrier. The trapped hole's energy is taken from its orbital, as calculated in the same structure without that carrier.", "At a charge of −3, its 4 nearest N (at first 1.95 Å away) move about 0.15 Å outwards. At a charge of −2, with one unpaired electron and 73% of the atoms' spin on one N, its 4 nearest N (at first 1.95 Å away) move about 0.15 Å outwards. At a charge of −1, with two unpaired electrons and 73% of the atoms' spin on two N, its 4 nearest N (at first 1.95 Å away) move about 0.15 Å outwards. At a charge of 0, with three unpaired electrons and 82% of the atoms' spin on four N, its 4 nearest N (at first 1.95 Å away) move about 0.15 Å outwards. At a charge of +1, with four unpaired electrons and 80% of the atoms' spin on four N, its 4 nearest N (at first 1.95 Å away) move about 0.25 Å outwards.", "With self-interaction taken out, the study in r²SCAN traps a hole 2.94 eV from the valence-band top, at a charge of −2. Methods can differ by half an eV or more on such a carrier, even on one structure.", "The study in r²SCAN has these doubts, which the hybrid hasn't tested. With the Fermi level at the valence-band top, Al on Ga's site and a distant vacancy of Al together cost 0.5 eV less, so there this vacancy may turn into such a pair.", "HSE06 often makes so wide a gap too narrow, by a few tenths of an eV or, in the widest, by over 2 eV, so levels may lie further from one edge or both than is given, and one just inside the true gap may be missed.", "Separate calculations, on this crystal or similar ones, suggest that, at a charge of +3, +2 or +1, the vacancy may have a lower structure than this search found, in which an atom of another element has left its own site for the empty one. So the values that this is estimated to change most aren't given, and others may be off by some tenths of an eV. The other values and notes are for the structures that were found, which may persist behind a barrier that wasn't calculated.", "The remaining notes are on the crystal's structure and ground state.", "Another structure of this formula, one from the Materials Project in space group Pm, lies 8 meV per atom below the crystal."]}, "run_times": {"this_property": ["Our DFT code, r²SCAN single point (8 atoms, 5×5×5 k-mesh): 5 s on 4 vCPUs (AMD EPYC).", "Our DFT code, HSE06 single point (8 atoms, 5×5×5 k-mesh): 6 s on 16 vCPUs (AMD EPYC).", "Our DFT code, r²SCAN single point with band energies (8 atoms, 256 k-points, bands at 4 k-points): 6 s on 4 vCPUs (AMD EPYC).", "Our DFT code, r²SCAN DFPT Γ-point phonons, permittivity and Born charges with their ground state (8 atoms, 256 k-points, further k-points of its own for the field's response): 11 s on 16 vCPUs (AMD EPYC).", "pydefect, finite-size charge corrections, 59 runs: 2 to 4 s each on 4 vCPUs, summing to 2.4 min.", "Its runs, timed or not, include those on the perfect crystal, and the semilocal search for the defect's structures."]}}